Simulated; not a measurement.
{"formula": "RbCd2F5", "space_group": "Immm", "property": "effective masses", "method": {"name": "r²SCAN without spin–orbit coupling or phonons, as the bare bands' conductivity masses, averaged over each edge's carriers at 300 K", "program": "The DFT code and BoltzTraP2 26.3.1", "known_error": "We have no test on bands as narrow as its holes', whose masses depend strongly on the functional, and whose real carriers often hop as small polarons, while in our tests the electrons' masses of 12 semiconductors were 8% off HSE06's."}, "notes": ["A carrier's mass is the harmonic mean over directions.", "The distance to the next band is the least at one k-point, among the states within 0.1 eV of the edge.", "Coordinates of k are in the reciprocal axes of the conventional cell.", "The remaining notes are on the crystal's structure and ground state.", "The gap of a halide in r²SCAN is typically 25 to 35% too narrow, by our tests."], "values": {"electron_mass_mₑ": 0.48, "electron_masses_by_direction_mₑ": {"along b": 0.47, "along a": 0.48, "along c": 0.49}, "electron_density_of_states_mass_mₑ": 0.48, "effective_density_of_conduction_states_at_300_K_per_cm3": 8.2e+18, "conduction_bottom_at": "Γ", "distance_to_the_next_conduction_band_eV": 3.97, "hole_mass_mₑ": 9.9, "hole_masses_by_direction_mₑ": {"along c": 7.3, "along b": 11, "along a": 13}, "hole_density_of_states_mass_mₑ": 24, "effective_density_of_valence_states_at_300_K_per_cm3": 3e+21, "valence_top_at": "zone-boundary point k = (0.5, 0.5, 0)", "distance_to_the_next_valence_band_eV": 0.14}, "structure": {"cell": {"a": 3.532, "b": 5.727, "c": 11.94}, "sites": [["Rb", "2a", 0, 0, 0], ["Cd", "4j", 0.5, 0, 0.3164], ["F", "2d", 0.5, 0, 0.5], ["F", "8l", 0, 0.256, 0.3373]], "relaxed_in": "r²SCAN", "starting_structure": "a calculated one from the Alexandria database"}, "ground_state": {"method": "r²SCAN", "program": "dft", "energy_above_hull_meV_per_atom": 29, "magnetic_order": "none"}, "run_times": {"this_property": ["r²SCAN single point with band energies, 3 runs (8 atoms, 80 k-points): from 5 s (bands at 1 k-point) to 18 s (bands at 224 k-points) on 4 vCPUs (Intel Xeon), summing to 36 s.", "r²SCAN single point with band energies, 3 runs (8 atoms, 80 k-points): from 8 s (bands at 297 k-points) to 8 s (bands at 320 k-points) on 16 vCPUs (AMD EPYC), summing to 24 s.", "BoltzTraP2, band interpolation and Boltzmann transport (8 atoms, 5 bands, 558 irreducible k-points): 6 s on 4 vCPUs (Intel Xeon).", "Together these used 9.2 vCPU-minutes."]}}